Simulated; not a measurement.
{"formula": "Nd3IrO7", "space_group": "Pm", "property": "magnetic ordering temperature, exchange couplings and magnons", "method": {"name": "r²SCAN fit to collinear orders' energies, with a classical Monte Carlo", "program": "Our DFT code and UppASD 6.0.2", "known_error": "On insulators in our tests, it came within a quarter of the measured ordering temperature for 8 of 17, and was mostly too high."}, "notes": ["These values belong to the calculated collinear order, which may well not be the real one, and another order would have others.", "The couplings are from the energies of collinear orders, with the relaxed crystal held. 12 runs were made, in cells of up to 88 atoms. The k-meshes have 16 to 36 points.", "The magnons are from linear spin-wave theory without anisotropy.", "The Curie–Weiss temperature is much rougher than an ordering temperature, and can have the wrong sign where couplings compete.", "A coupling's neighbours are the number of such pairs that an atom of its first site has, on average.", "With the same couplings, quantum spins S would have mean-field and Curie–Weiss temperatures (S + 1)/S times as large as these classical ones.", "The values leave out spin–orbit coupling.", "The remaining notes are on the crystal's structure and ground state.", "The crystal's structure is within 0.1 Å of space group Amm2.", "Nd is calculated as trivalent, with its 4f electrons held in the core, so their moment and levels are left out. Its PAW file is pslibrary's, regenerated with an added f projector that was set by agreement with VASP.", "The ground state's values with spin–orbit coupling are our DFT code's without it, plus the changes that VASP finds in r²SCAN, since our DFT code can't add it with our PAW files that hold 4f electrons in the core.", "The magnetic orders were compared without spin–orbit coupling, which is strong on Ir, and can change which is lowest.", "r²SCAN can choose the wrong magnetic order, or give one to a crystal that really has none."], "caution": "The crystal's structure or ground state is in some doubt; see the notes after the results.", "structure": {"cell": {"a": 6.606, "b": 7.492, "c": 6.698, "beta": 110.81}, "sites": [["Nd", "1a", 0, 0, 0], ["Nd", "1a", 0.4352, 0, 0.5621], ["Nd", "1b", 0.0528, 0.5, 0.1584], ["Nd", "1b", 0.6064, 0.5, 0.6171], ["Nd", "2c", 0.5565, 0.2473, 0.1203], ["Ir", "2c", 0.0186, 0.2515, 0.5791], ["O", "1a", 0.1075, 0, 0.6736], ["O", "1a", 0.3678, 0, 0.1992], ["O", "1a", 0.6266, 0, 0.9233], ["O", "1b", 0.4219, 0.5, 0.2477], ["O", "1b", 0.6735, 0.5, 0.9757], ["O", "1b", 0.922, 0.5, 0.4829], ["O", "2c", 0.0653, 0.2918, 0.8829], ["O", "2c", 0.3128, 0.2959, 0.6135], ["O", "2c", 0.7093, 0.2095, 0.5226], ["O", "2c", 0.9519, 0.2114, 0.2642]], "relaxed_in": "r²SCAN", "starting_structure": "a calculated one from the Materials Project"}, "values": {"neel_temperature_without_4f_moments_K": 15, "mean_field_temperature_without_4f_moments_K": 43, "curie_weiss_temperature_without_4f_moments_K": -48, "model_keeps_the_order": true, "magnon_bandwidth_meV": 9.6, "fastest_magnon_speed_km_per_s": 5.3, "slowest_magnon_speed_km_per_s": 2.4, "mean_spins_with_what_they_induce_μB": {"Ir": 2.0}, "chief_couplings": [{"pair": "Ir–Ir", "distance_Å": 3.72, "neighbours": 1, "spins": "parallel", "J_meV": -0.7}, {"pair": "Ir–Ir", "distance_Å": 3.77, "neighbours": 1, "spins": "opposed", "J_meV": -8.1}, {"pair": "Ir–Ir", "distance_Å": 6.7, "neighbours": 2, "spins": "opposed", "J_meV": -0.44}, {"pair": "Ir–Ir", "distance_Å": 7.49, "neighbours": 2, "spins": "opposed", "J_meV": -0.7}, {"pair": "Ir–Ir", "distance_Å": 7.55, "neighbours": 2, "spins": "opposed", "J_meV": -0.8}]}, "ground_state": {"method": "r²SCAN", "program": "our DFT code", "energy_above_hull_meV_per_atom": 10, "magnetic_order_without_4f_moments": "antiferromagnetic"}, "notes_on_the_results": {"notes": ["They are fitted to E = −Σ J e·e over pairs of unit vectors, so a positive J favours parallel spins. There are 6 couplings, out to 7.6 Å, which take in those of longer bonds. Of the couplings, 1 is too small to tell from none, and taken as none. The fit misses the energies by 0.28 meV per spin, where those energies span 12 meV per spin. So large a misfit could hide weak couplings that matter, so the results are rough. The 4f spins of Nd are left out, since those electrons are held in the core. So these results are for the other spins alone. In the real crystal the 4f spins couple to those, which can change the order, its temperature and its magnons, most where the other spins' own couplings are weak.", "All of one atom's couplings add up to: Ir +11.1 meV. In such a sum each counts as positive where it favours this order. In the model, parallel spins lie 12 meV per spin above this order, with the structure held.", "In the model this order is stable against every small turn, so no spiral, canting or other order lies lower.", "The remaining notes are on the crystal's structure and ground state.", "The crystal's relaxation began in space group Cmcm with 22 atoms in the primitive cell, and didn't keep that symmetry.", "The crystal lies 10 meV per atom above another structure of this formula, one from the Materials Project in space group P2_1/c.", "The pattern of the opposed spins is in doubt, since the order that was lowest in rougher runs seems to lack a change of structure by which the ground state gained.", "The ground state's band edges weren't searched for again with spin–orbit coupling, so its gap with that may be too wide.", "Without a U, the gap in r²SCAN of a compound with moments on an open d shell can be several times too narrow.", "By the formula's charges, its Ir has four 5d electrons, and in an octahedron spin–orbit coupling usually leaves such an ion with no moment (J = 0). So the real crystal may well have no moments on Ir, and no order of them. In our tests K₂OsBr₆ and Ba₂YIrO₆ kept their moments even with the coupling, though both are really non-magnetic (Warzanowski et al., doi:10.1103/PhysRevB.108.125120, 2023; and Hammerath et al., arXiv:1707.06027, 2017)."]}, "run_times": {"this_property": ["Our DFT code, r²SCAN single point, 12 runs (spin-polarised): from 37 s (44 atoms, 36 k-points) to 73 s (88 atoms, 18 k-points) on 16 vCPUs (AMD EPYC), summing to 11 min.", "UppASD, classical Heisenberg Monte Carlo temperature scan with the model's ground state and spin waves (4 spins and 16 couplings per cell, supercells of some thousands of spins): 22 s on 16 vCPUs (AMD EPYC).", "Together these used 3.1 vCPU-hours."]}}